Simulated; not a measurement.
{"formula": "Na3NpO4(OH)2·2H2O", "space_group": "P2_1/c", "property": "Mössbauer parameters", "of": {"nucleus": "237Np"}, "method": {"name": "r²SCAN", "program": "dft", "known_error": "In our tests its isomer shifts missed 6 measured ones by 6 mm/s on average, of a range of 92."}, "notes": ["The parameters are for atoms at rest. They are calculated with harder PAW data than usual. Velocities are for the γ ray of 59.54 keV. The coupling is eQVzz, for the ground level's tabulated quadrupole moment Q of +3886 mb (Stone, IAEA, INDC(NDS)-0833, 2021).", "The isomer shift is against NpAl₂, from the density at the nucleus by a straight line that is fitted to the measured shifts of 6 sites. So few sites, of which only one is in a metal, make the known error itself unsure. The one of Np(VI) was missed by 16 mm/s when it was left out of the fit. We haven't compared this nucleus's calculated couplings with measured ones.", "Spin–orbit coupling is left out, which can move the gradients at and beside Np. In our tests it moved some heavy elements' by next to nothing, and Bi's in Bi₂Se₃ by over half.", "The remaining notes are on the crystal's structure and ground state.", "Where empty 5f levels set the gap, that in r²SCAN can be far narrower than a hybrid functional's, and we haven't tested it against measurement.", "With spin–orbit coupling a gap in r²SCAN is usually too narrow, so it needn't be nearer the real one than the gap without."], "structure": {"cell": {"a": 7.804, "b": 7.725, "c": 6.798, "beta": 113}, "sites": [["Na", "2a", 0, 0, 0], ["Na", "4e", 0.3599, 0.1779, 0.9035], ["Np", "2c", 0, 0, 0.5], ["O", "4e", 0.1231, 0.2154, 0.5424], ["O", "4e", 0.158, 0.561, 0.2832], ["O", "4e", 0.2258, 0.5914, 0.8725], ["O", "4e", 0.474, 0.0526, 0.2484], ["H", "4e", 0.2098, 0.7152, 0.8406], ["H", "4e", 0.3807, -0.008, 0.2913], ["H", "4e", 0.4121, 0.5669, 0.1202]], "relaxed_in": "r²SCAN", "starting_structure": "a measured one from the Crystallography Open Database"}, "values": {"sites": {"Np": {"isomer_shift_mm_per_s": -79, "quadrupole_coupling_mm_per_s": -137.88, "Vzz_1e21_V_per_m2": -70.5, "asymmetry": 0.34, "Vzz_axis": "at 81° to its shortest bond (to O)"}}}, "ground_state": {"method": "r²SCAN", "program": "dft", "energy_above_hull_meV_per_atom": 5, "magnetic_order": "none"}, "run_times": {"this_property": ["r²SCAN single point with electric field gradients (36 atoms, 96 k-points, 800 eV cutoff): 42 s on 16 vCPUs (AMD EPYC)."]}}